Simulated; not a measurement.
{"formula": "BaAg2GeTe3Se", "space_group": "P1", "property": "refractive index and optical absorption", "method": {"name": "r²SCAN with spin–orbit coupling, by independent particles, with the shift that would give HSE06's gap without the coupling, and without excitons, local fields or phonons", "program": "dft"}, "notes": ["Optical spectrum by independent particles, in the DFT code with r²SCAN and spin–orbit coupling, on the structure that r²SCAN+rVV10 relaxed, without excitons, local fields or phonons. Each transition is smeared by 0.1 eV, which limits how well an onset is placed.", "The remaining notes are on the crystal's structure and ground state.", "The ground state's two gaps alone don't show whether spin–orbit coupling has inverted the bands.", "r²SCAN+rVV10 puts Cu's and Ag's filled d levels too high, so such a compound's gap is typically 0.6 to 1.1 eV too narrow, and can close."], "caution": "Some of these results are doubtful; see the notes after them.", "values": {"refractive_index_at_589_nm": null, "onset_of_direct_absorption_at_1_per_μm_eV": null}, "structure": {"cell": {"a": 6.825, "b": 6.756, "c": 6.933, "alpha": 111.45, "beta": 115.03, "gamma": 101.36}, "sites": [["Ag", "1a", 0, 0, 0], ["Ag", "1a", 0.3755, 0.3842, 0.0703], ["Ba", "1a", 0.1557, 0.6787, 0.5018], ["Ge", "1a", 0.675, 0.1543, 0.5048], ["Te", "1a", 0.0327, 0.5321, 0.8976], ["Te", "1a", 0.3056, 0.2029, 0.4971], ["Te", "1a", 0.6387, 0.13, 0.1082], ["Se", "1a", 0.7021, 0.8171, 0.5259]], "relaxed_in": "r²SCAN+rVV10", "starting_structure": "a calculated one from the Open Quantum Materials Database"}, "ground_state": {"method": "r²SCAN+rVV10", "program": "dft", "energy_above_hull_meV_per_atom": 30, "magnetic_order": "none"}, "notes_on_the_results": {"notes": ["Since the unshifted direct gap with the coupling is so narrow, none of the figures in these notes is given as a value.", "Every transition is moved up by 0.09 eV, which without the coupling would make the least direct gap 0.21 eV, as in HSE06. The coupling widens r²SCAN's least direct gap by 0.01 eV, to 0.13 eV, which the shift makes 0.22 eV. It narrows r²SCAN's band gap by 0.03 eV, and the same change turns the 0.21 eV in HSE06 into 0.19 eV.", "Averaged over polarisations, absorption reaches 1 per μm (10⁴ cm⁻¹) at 0.22 eV, which is 0.04 eV above the band gap of 0.19 eV, and 10 per μm at 2.04 eV. At 589 nm (2.10 eV) it is 11 per μm.", "Up to 7 eV, the mean ε₂, smoothed by 0.1 eV, has peaks of 10 at 0.3 eV, 8.3 at 2.9 eV and 10 at 4.7 eV.", "With the ions held, the mean permittivity is 17.73 in the static limit, for a long-wave index of 4.21 and a birefringence of 0.693. At 589 nm the mean refractive index is 3.51 (3.38 at 25° from c, 3.51 at 62° from b and 3.65 at 21° from a), with a birefringence of 0.274. That photon's energy lies above the direct gap, so the index there is the real part of a complex one, and can change fast with the wavelength. The mean index rises by 0.0230 from 656 to 486 nm, for an Abbe number of 109.4, which doesn't count, since the crystal absorbs at or near those wavelengths.", "Sunlight (AM1.5G) offers 69.0 mA/cm² above the band gap of 0.19 eV, of which a film 500 nm thick on a mirror, with no reflection at its front, absorbs 60.9. With only the radiative loss of a perfect absorber with that gap, the film's efficiency would be 0.9%.", "Without the coupling, by the same functional and shift, absorption would reach 1 per μm at 0.21 eV, which is at its band gap of 0.21 eV; at 589 nm the absorption would be 8.0 per μm and the index 3.43; the film's efficiency would be 1.4%.", "The coupling could be strong enough here to have inverted the bands, which this crystal's symmetry wouldn't show. If it has, this isn't an ordinary insulator's spectrum. With the coupling the unshifted direct gap is under 0.15 eV. In this sum one k-point at so narrow a gap stands for its whole cell of the mesh, or is missed, so the absorption near the edge and the permittivity can be out several times over."], "on_the_method": {"known_error": "Our tests don't cover a spectrum that fails its checks."}}, "run_times": {"this_property": ["r²SCAN single point (8 atoms, 48 k-points): 16 s on 4 vCPUs (AMD EPYC).", "r²SCAN single point (8 atoms, 180 k-points): 16 s on 16 vCPUs (AMD EPYC).", "r²SCAN single point with band energies, 4 runs (8 atoms, 5×5×5 k-mesh): from 12 s (bands at 30 k-points) to 33 s (bands at 261 k-points) on 16 vCPUs (AMD EPYC), summing to 72 s.", "HSE06 single point with band energies, 3 runs (8 atoms, 4×4×4 k-mesh): from 38 s (bands at 7 k-points) to 43 s (bands at 4 k-points) on 16 vCPUs (AMD EPYC), summing to 2.0 min.", "HSE06 single point (8 atoms, 4×4×4 k-mesh): 27 s on 16 vCPUs (AMD EPYC).", "r²SCAN+SOC single point with band energies (8 atoms, 4×4×4 k-mesh, with a search for the band edges over many further k-points): 57 s on 16 vCPUs (AMD EPYC).", "r²SCAN+SOC ground state and band symmetries (8 atoms, 4×4×4 k-mesh): 76 s on 16 vCPUs (AMD EPYC).", "r²SCAN+SOC single point with independent-particle optics (8 atoms, 100 k-points, 800-point k-mesh for the optics, 224 bands): 9.1 min on 16 vCPUs (AMD EPYC).", "r²SCAN single point with independent-particle optics (8 atoms, 100 k-points, 800-point k-mesh for the optics, 112 bands): 82 s on 16 vCPUs (AMD EPYC).", "r²SCAN single point with independent-particle optics (8 atoms, 150 k-points, 112 bands, k·p interpolation between the k-points): 2.3 min on 4 vCPUs (AMD EPYC).", "Together these used 4.6 vCPU-hours."]}}